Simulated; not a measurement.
{"series": "The residual resistivity of Cu (fcc) with Nb on sites of Cu", "what_changes": "their number", "about": "These values are gathered from the members' own records, and the series may have further members that aren't given here. A pair of members is compared in the methods that have both. The methods disagree on it if two put it in opposite orders, each by more than any stated margin, and it's otherwise too close to tell if one is within that margin. Signs are counted likewise. A percentage is null where the mean size is within the margin. Agreement between methods doesn't show that they're right.", "quantities": [{"quantity": "the residual resistivity, in µΩ·cm", "methods_and_checks": ["The Kubo–Greenwood formula on plane-wave DFT in VASP, with our own extrapolation from an added scattering rate η to none, in three random supercells of about 200 sites, with their atoms at rest after relaxations by a learned potential and then PBEsol. The cells' scatter leaves a value unsure by several per cent or more, in all the methods alike, so close members' order is unsure. We didn't calculate whether a crystal would hold so much disorder. We compared about 680 of our results with about 3 defects for each 100 sites, in PBEsol, with the dilute limit by another method and program, which they needn't match exactly. In hosts with ample carriers, about 530 defects with no spin gave a median of 0.99 times that limit, with four fifths between 0.78 and 1.22 times, and all between 0.3 and 2.5. Another 70 weak scatterers, whose limit is under 5 µΩ·cm, gave 0.8 to 2.3 times, and 34 that were run with spin 0.2 to 1.9. In semimetals and other hosts with few carriers, 46 gave 0.1 to 3.3 times. That leaves out the cases that we call unresolved and ten whose guests lay in another place, and no larger amount was compared. The functionals share these errors, so their spread is no bound on them. This method narrowly passed its lab check on crystals. r²SCAN (or PBEsol, for three with moments) was off by a factor of 1.32 on average, where our limit for passing is 1.35, against the measured residual resistivities of 21 crystals with 2 to 26% of vacancies or solutes. It gave 0.6 to 1.3 times the measured value, but 3.5 times for one nitride whose perfect crystal is unstable. It put in the right order all ten pairs that differ only in amount, and whose measured values differ by over 20%. None had interstitials or exchanged atoms, and none was of NiAl, TiN, Ru, Mo, Rh or Ir."], "members": [{"member": "2.9 for each 100 of all its sites", "r²SCAN": 39.7, "PBEsol": 39.8, "LDA": 40.0}, {"member": "5.8 for each 100 of all its sites", "r²SCAN": 89.1, "PBEsol": 88.7, "LDA": 88.4}, {"member": "12.0 for each 100 of all its sites", "r²SCAN": 125.0, "PBEsol": 124.0, "LDA": 123.0}], "agreement": {"margin": 2.0, "all methods": {"on_each_member's_sign": {"agree": 3, "disagree": 0}, "on_each_pair's_order": {"agree": 3, "disagree": 0}}, "PBEsol against r²SCAN": {"on_each_member's_sign": {"agree": 3, "disagree": 0}, "on_each_pair's_order": {"agree": 3, "disagree": 0}, "mean_difference": -0.433, "mean_absolute_difference_as_percent_of_the_mean_size": 0.6, "mean_absolute_difference_in_changes_between_members_as_percent_of_their_mean_size": 1.3}, "LDA against r²SCAN": {"on_each_member's_sign": {"agree": 3, "disagree": 0}, "on_each_pair's_order": {"agree": 3, "disagree": 0}, "mean_difference": -0.8, "mean_absolute_difference_as_percent_of_the_mean_size": 1.2, "mean_absolute_difference_in_changes_between_members_as_percent_of_their_mean_size": 2.7}}}]}